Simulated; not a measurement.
{"formula": "Yb2Ni12P7", "space_group": "P-6", "property": "sound speeds, the Debye temperature, and rough estimates of the thermal conductivity", "method": {"name": "Christoffel's equation for sound, starting from the crystal as relaxed in r²SCAN", "program": "dft", "run_in": "r²SCAN", "by_quantity": ["Debye temperature, longitudinal speed of sound, transverse speed of sound: r²SCAN, from the elastic constants"], "in_general": "The elastic constants, from strained cells in the ground state's own method, give the speeds and the Debye temperature. Cahill's model gives the conductivity of a glass, and Slack's formula a rough one for the crystal, with no scattering calculated and the anharmonicity guessed from Poisson's ratio. In our test on 51 measured crystals, with r²SCAN's elastic constants, Slack's was typically off by a factor of 2.6, either way. The ground state's own program gives the stresses. Our own scripts fit the elastic constants to them, and apply the published formulas."}, "values": {"longitudinal_sound_speed_of_a_polycrystal_in_km/s": 5.71, "shear_sound_speed_of_a_polycrystal_in_km/s": 2.89, "Debye_mean_of_the_sound_speeds_in_km/s": 3.23, "highest_sound_speed_in_any_direction_in_km/s": 5.94, "lowest_sound_speed_in_any_direction_in_km/s": 2.69, "acoustic_impedance_of_a_polycrystal_in_MRayl": 47.4, "Debye_temperature_from_the_elastic_constants_in_K": 419, "least_lattice_thermal_conductivity_at_300_K_by_Cahill's_model_in_W/(m_K)": 1.05, "lattice_thermal_conductivity_at_300_K_by_Slack's_formula_in_W/(m_K)": null}, "structure": {"cell": {"a": 8.985, "c": 3.629}, "sites": [["Yb", "1a", 0, 0, 0], ["Yb", "1d", "1/3", "2/3", 0.5], ["Ni", "3j", 0.0981, 0.3921, 0], ["Ni", "3j", 0.3925, 0.2136, 0], ["Ni", "3k", 0.0483, 0.7636, 0.5], ["Ni", "3k", 0.544, 0.1187, 0.5], ["P", "1e", "2/3", "1/3", 0], ["P", "3j", 0.0773, 0.6292, 0], ["P", "3k", 0.2604, 0.0395, 0.5]], "relaxed_in": "r²SCAN", "starting_structure": "a calculated one from the Materials Project"}, "notes_on_the_results": {"notes": ["Sound, from the elastic constants by the DFT code's r²SCAN: in a polycrystal 5.71 km/s lengthwise and 2.89 in shear, from a bulk modulus of 179 GPa, a shear modulus of 69.1 GPa and a density of 8.29 g/cm³. Its acoustic impedance is 47.4 MRayl.", "The three waves' speeds in km/s are 5.94, 3.07 and 2.69 along a; 5.52, 2.69 and 2.69 along c. Over all directions they range from 2.69 to 5.94.", "Debye temperature: 419 K, from a mean speed of 3.23 km/s, which is over the single crystal's directions and weights the slowest waves most.", "Cahill's model gives 1.05 W/(m K) at 300 K for the conductivity that its lattice would have as a glass, which is roughly the least that it could have.", "In r²SCAN it is a metal, whose electrons carry and scatter heat, so Slack's estimate is left out."]}, "run_times": {"this_calculation": ["r²SCAN relaxation in a fixed cell for the elastic constants, 4 runs (21 atoms, 1,216 k-points): from 8.1 min to 1.7 h (both of those: 5 steps) on 16 vCPUs, summing to 2.9 h."]}}